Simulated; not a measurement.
{"formula": "Ta2Au", "space_group": "Fmmm", "property": "relaxed structure and formation energy", "method": {"name": "r²SCAN", "program": "our DFT code", "known_error": "On alloys and other crystals with few anions or none in our tests, it missed measured formation enthalpies by 0.05 eV per atom and volumes by 1.5% on average. Its competing phases and elements may have used any of our builds. Put on one zero, their energies agreed within 0.13 meV per atom in nine of ten, but about one magnetic run in fifty ended in another state."}, "notes": ["A learned potential took the relaxation's first steps, and DFT finished it. No distortion of lower symmetry was looked for, except any that an order of spins or orbitals brings, so the crystal may be unstable against one.", "The values with spin–orbit coupling rest on a further run, with no atom moved. All the others leave it out. In our tests on six compounds, our DFT code and VASP differed by 0.01 eV per atom on average in the coupling's effect on the formation energy.", "The hull is built from a list of measured and predicted phases of these elements, in the same method. Most of those were relaxed by a learned potential and then loosely by DFT, which in a few left the potential's cell as it was.", "In our tests the cohesive energies of 22 transition metals missed by 0.4 eV per atom on average, and a compound carries its elements' errors in proportion.", "The states at the Fermi level are averaged over about 0.1 eV.", "The formation energy is relative to bcc Ta and fcc Au."], "values": {"formation_energy_eV_per_atom": -0.115, "energy_above_hull_meV_per_atom": 32, "cohesive_energy_eV_per_atom": 6.56, "band_gap_eV": 0.0, "states_at_fermi_level_per_eV_per_atom": 0.56, "unenhanced_sommerfeld_coefficient_mJ_per_K2_per_mol_of_atoms": 1.33, "density_g_per_cm3": 17.61, "volume_Å3_per_atom": 17.56, "magnetic_order": "none", "formation_energy_with_spin_orbit_eV_per_atom": -0.137, "band_gap_with_spin_orbit_eV": 0.0, "states_at_fermi_level_with_spin_orbit_per_eV_per_atom": 0.58, "dimensions_of_bonding": 3, "is_polar": false, "nearest_neighbours_Å": {"Au–Au": 2.82, "Ta–Ta": 2.82}, "neighbours": {"Ta": "8 Ta (4 at 2.82, 2 at 2.88 and 2 at 3.10 Å) and 4 Au (2 at 2.89 and 2 at 3.10 Å) [cuboctahedron]", "Au": "4 Au at 2.82 Å and 8 Ta (4 at 2.89 and 4 at 3.10 Å) [cuboctahedron]"}, "lowest_mixture_of_other_formulas": [{"formula": "Ta3Au2", "space_group": "I4/mmm", "share_of_atoms": 0.769, "formation_energy_eV_per_atom": -0.172, "structure_is_by_analogy": true}, {"formula": "Ta8Au", "space_group": "I4/mmm", "share_of_atoms": 0.231, "formation_energy_eV_per_atom": -0.062, "structure_is_from": "Alexandria"}], "energy_above_that_mixture_meV_per_atom": 32}, "structure": {"cell": {"a": 3.657, "b": 4.302, "c": 13.393}, "sites": [["Ta", "8i", 0, 0, 0.3333], ["Au", "4a", 0, 0, 0]], "relaxed_in": "r²SCAN", "before_relaxation": {"source": "a calculated one from the Open Quantum Materials Database", "space_group": "Fmmm", "cell": {"a": 3.644, "b": 4.353, "c": 13.47}, "sites": [["Ta", "8i", 0, 0, 0.3327], ["Au", "4a", 0, 0, 0]]}}, "notes_on_the_results": {"notes": ["Another structure of this formula, one from the Materials Project in space group P4_2/mnm, lies 39 meV per atom above the crystal.", "The relaxed crystal is itself among the listed phases, one from OQMD.", "No lower state came from starting with parallel spins."]}, "run_times": {"relaxation_and_ground_state": ["The learned potential PET-MAD, first guess at the structure, which DFT may not use (3 atoms): 13 s on 4 vCPUs (AMD EPYC).", "Our DFT code, r²SCAN single point, 4 runs (3 atoms): from 5 s (585 k-points, light settings) to 9 s (160 k-points, spin-polarised) on 4 vCPUs (Intel Xeon), summing to 29 s.", "Our DFT code, r²SCAN relaxation (3 atoms, 768 k-points, 7 steps): 13 s on 4 vCPUs (Intel Xeon).", "Our DFT code, r²SCAN relaxation (3 atoms, 4,608 k-points, 6 steps): 18 s on 16 vCPUs (Intel Xeon).", "Our DFT code, r²SCAN single point with band energies (3 atoms, 792 k-points, bands at 640 k-points): 15 s on 4 vCPUs (Intel Xeon).", "Our DFT code, r²SCAN single point with density of states (3 atoms, 3,087 k-points): 26 s on 4 vCPUs (Intel Xeon).", "Our DFT code, r²SCAN+SOC single point with density of states (3 atoms, 3,087 k-points): 22 s on 16 vCPUs (Intel Xeon).", "Together these used 17 vCPU-minutes."]}}